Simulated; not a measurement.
{"formula": "HgAl2Te4", "space_group": "I-4", "property": "Raman spectrum", "method": {"name": "harmonic modes at Γ, from force constants by displacements in r²SCAN+rVV10, and Born charges and Raman tensors by perturbation theory in r²SCAN, with Placzek's formula for a powder's areas at 532 nm and 300 K, off resonance", "program": "The DFT code, with our own scripts for the modes, their symmetries and their areas", "known_error": "In our tests on 40 insulators, half of 110 measured Raman lines were met within 1.4%, and nine in ten within 7%; the line of largest area was the one that is measured strongest in 8 of 10 crystals (whose spectra we took from memory), and no efficiency was set against a measured one."}, "notes": ["Strongest means of largest area. Widths aren't calculated, and a narrow line may stand taller.", "Only a few kinds of bond are examined in naming a mode's motion, so it may also stretch others.", "Stability away from Γ wasn't calculated.", "The values leave out spin–orbit coupling.", "The remaining notes are on the crystal's structure and ground state.", "The gap in r²SCAN+rVV10 is typically 20 to 30% too narrow, by our tests.", "With spin–orbit coupling a gap in r²SCAN+rVV10 is usually too narrow, so it needn't be nearer the real one than the gap without."], "caution": "Some of these results are doubtful; see the notes after them.", "structure": {"cell": {"a": 6.176, "c": 11.795}, "sites": [["Hg", "2a", 0, 0, 0], ["Al", "2b", 0, 0, 0.5], ["Al", "2c", 0, 0.5, 0.25], ["Te", "8g", 0.2243, 0.2465, 0.6386]], "relaxed_in": "r²SCAN+rVV10", "starting_structure": "a calculated one from the Materials Project"}, "values": {"lines_allowed_by_symmetry": 13, "strongest_line_cm-1": 103, "strongest_line_percent_of_area": 58, "strongest_line_efficiency_1e-9_per_cm_per_sr": 6800, "total_efficiency_1e-9_per_cm_per_sr": 12000, "lines": [{"frequency_cm-1": 42, "symmetry": "E", "area_percent_of_strongest": null, "kinetic_energy_and_motion": "Te 51%, Hg 45%"}, {"frequency_cm-1": 51, "symmetry": "B", "area_percent_of_strongest": 26, "kinetic_energy_and_motion": "Hg 54%, Te 38%"}, {"frequency_cm-1": 83, "symmetry": "E", "area_percent_of_strongest": 19, "kinetic_energy_and_motion": "Te 85%"}, {"frequency_cm-1": 96, "symmetry": "B", "area_percent_of_strongest": 3, "kinetic_energy_and_motion": "Te 92%"}, {"frequency_cm-1": 103, "symmetry": "A", "area_percent_of_strongest": 100, "kinetic_energy_and_motion": "Te 100%"}, {"frequency_cm-1": 122, "symmetry": "E", "area_percent_of_strongest": 4, "kinetic_energy_and_motion": "Te 74%, Hg 25%"}, {"frequency_cm-1": 129, "symmetry": "A", "area_percent_of_strongest": 9, "kinetic_energy_and_motion": "Te 100%"}, {"frequency_cm-1": 138, "symmetry": "B", "area_percent_of_strongest": 3, "kinetic_energy_and_motion": "Te 79%, Hg 19%"}, {"frequency_cm-1": 146, "symmetry": "A", "area_percent_of_strongest": 4, "kinetic_energy_and_motion": "Te 100%"}, {"frequency_cm-1": 263, "symmetry": "B", "area_percent_of_strongest": "<1", "kinetic_energy_and_motion": "Al 85%, Te 15%; stretches Al–Te"}, {"frequency_cm-1": 288, "symmetry": "E", "area_percent_of_strongest": 1, "kinetic_energy_and_motion": "Al 86%; stretches Al–Te"}, {"frequency_cm-1": 319, "symmetry": "E", "area_percent_of_strongest": "<1", "kinetic_energy_and_motion": "Al 91%; stretches Al–Te"}, {"frequency_cm-1": 332, "symmetry": "B", "area_percent_of_strongest": "<1", "kinetic_energy_and_motion": "Al 91%; stretches Al–Te"}], "optical_modes_by_where_symmetry_allows_them": {"Raman": "3A", "Raman and infrared": "5B + 5E"}, "mean_electronic_permittivity": 8.28}, "ground_state": {"method": "r²SCAN+rVV10", "program": "dft", "energy_above_hull_meV_per_atom": 0, "magnetic_order": "none"}, "notes_on_the_results": {"notes": ["Its lines under 50 cm⁻¹ aren't counted among the strongest, in the shares or in the efficiencies. They lie close to the laser's own line, and their areas go nearly as the inverse square of an unsure frequency. As calculated, and in percent of the strongest line above 50 cm⁻¹, the area is 72 at 42 cm⁻¹.", "In the vibration at 103 cm⁻¹, with the largest move of an atom taken as 0.1 Å, the first-order changes of length include +0.03 to +0.05 Å for Al–Te (2.63 to 2.64 Å long) and +0.04 Å for Hg–Te (2.83 Å long).", "With a least direct gap of only 1.56 eV in r²SCAN+rVV10, the Raman strengths are rough, and in our test a gap of 1.2 eV gave ZnO the wrong strongest line. They grow fast as a gap narrows, so any error in the gap shows in them, and a laser of 2.33 eV that is near the real gap, or above it, gives other strengths, by resonance.", "Polar modes are given at their transverse frequencies, with only the Raman area that is scattered within about 15 cm⁻¹ of those. Their longitudinal and oblique waves scatter at other frequencies, up to 338 cm⁻¹, and are left out of the lines, the total and the shares."]}, "run_times": {"this_property": ["r²SCAN+rVV10 finite-difference Γ-point phonons with their ground state (7 atoms, 75 k-points): 32 s on 16 vCPUs (AMD EPYC).", "r²SCAN DFPT permittivity and Born charges with their ground state (7 atoms, 75 k-points, 7×7×7 k-mesh for the density and further k-points of its own for the field's response): 97 s on 4 vCPUs (AMD EPYC 9R45).", "r²SCAN DFPT Raman tensors and χ⁽²⁾ with their ground state (7 atoms, 4×4×4 k-mesh, 9×9×9 k-mesh for the density and further k-points of its own for the field's response): 3.8 min on 16 vCPUs (AMD EPYC).", "Together these used 75 vCPU-minutes."]}}